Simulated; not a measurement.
{"formula": "Na2CaPaF8", "space_group": "I-4m2", "property": "effective masses", "method": {"name": "r²SCAN without spin–orbit coupling or phonons, as the bare bands' conductivity masses, averaged over each edge's carriers at 300 K", "program": "The DFT code and BoltzTraP2 26.3.1"}, "notes": ["A carrier's mass is the harmonic mean over directions.", "The distance to the next band is the least at one k-point, among the states within 0.1 eV of the edge.", "A density-of-states mass is that of one band with both spins which would hold as many carriers.", "The moments are held in their order, which a real crystal may have lost at 300 K. Another order, even of nearly the same energy, can halve or double a heavy mass.", "Values are capped at 50 mₑ. A heavier mass is only rough, and the interpolation's noise can make it far too light.", "In reality an actinide's 5f bands are much changed by spin–orbit coupling and by correlation, which are left out, so the figures for any edge that is made of them are only a rough guide.", "Coordinates of k are in the reciprocal axes of the conventional cell.", "The remaining notes are on the crystal's structure and ground state.", "Few compounds of Pa have been made, so a missing competing phase is likelier than usual.", "A partly filled 5f shell has several states in r²SCAN, and a calculation can end in one that is up to 0.1 eV per atom above the lowest, with another gap and another ranking of the magnetic orders.", "r²SCAN puts the filled 5f levels of protactinium too high and the empty ones too low, so the real gap may be much wider than r²SCAN's, as it was by 1.5 to 2 eV in our tests of three dioxides.", "With spin–orbit coupling a gap in r²SCAN is usually too narrow, so it needn't be nearer the real one than the gap without.", "r²SCAN can choose the wrong magnetic order, or give one to a crystal that really has none."], "caution": "Some of these results are doubtful; see the notes after them.", "values": {"electron_mass_mₑ": "over 50", "electron_masses_by_direction_mₑ": {"in the ab plane": "over 50", "along c": "over 50"}, "electron_density_of_states_mass_mₑ": 15, "effective_density_of_conduction_states_at_300_K_per_cm3": 1.5e+21, "conduction_bottom_at": "Γ", "distance_to_the_next_conduction_band_of_its_spin_eV": 0.0, "distance_to_the_conduction_bottom_of_the_other_spin_eV": 0.63, "hole_mass_mₑ": "over 50", "hole_masses_by_direction_mₑ": {"in the ab plane": "over 50", "along c": "over 50"}, "hole_density_of_states_mass_mₑ": 22, "effective_density_of_valence_states_at_300_K_per_cm3": 2.6e+21, "valence_top_at": "zone-boundary point k = (0.5, 0.5, 0.5)", "distance_to_the_next_valence_band_of_its_spin_eV": "over 3", "distance_to_the_valence_top_of_the_other_spin_eV": "over 3"}, "structure": {"cell": {"a": 5.49, "c": 10.919}, "sites": [["Na", "2a", 0, 0, 0], ["Na", "2c", 0, 0.5, 0.25], ["Ca", "2b", 0, 0, 0.5], ["Pa", "2d", 0, 0.5, 0.75], ["F", "16j", 0.2371, 0.2537, 0.6271]], "relaxed_in": "r²SCAN", "starting_structure": "a calculated one from the Open Quantum Materials Database"}, "ground_state": {"method": "r²SCAN", "program": "dft", "energy_above_hull_meV_per_atom": 15, "magnetic_order": "ferromagnetic", "kind_of_order_is_decided_in_this_method": false}, "notes_on_the_results": {"notes": ["Spin–orbit coupling, which is left out, takes much of r²SCAN's gap, so the real masses may be far from these, and even several times lighter.", "Electrons, whose edge lies at Γ: 79 mₑ in the ab plane and 53 along c, with a harmonic mean of 68. Their density-of-states mass, that of one band with both spins which would hold as many carriers as all their valleys do, is 15.4 mₑ. At the edge's own wavevector, the next band of its spin lies 0.10 eV higher. Among the states within 0.1 eV of the edge, that vertical distance falls to zero. The other spin's edge lies about 0.63 eV higher.", "Holes, whose edge lies at the zone-boundary point k = (0.5, 0.5, 0.5): 88 mₑ in the ab plane and 750 along c, with a harmonic mean of 130. Their density-of-states mass, that of one band with both spins which would hold as many carriers as all their valleys do, is 22.2 mₑ. At the edge's own wavevector, the next band of its spin lies 5.73 eV lower. Among the states within 0.1 eV of the edge, that vertical distance falls to about 5.29 eV. The other spin's edge lies about 5.35 eV lower.", "The gap of these bands, 0.84 eV, is well under HSE06's, 3.19, so their edges may be other states than the real ones, or have other shapes.", "The remaining notes are on the crystal's structure and ground state.", "The ground state's moments on protactinium are the spins alone, without the orbital moments that spin–orbit coupling brings. The real moments on protactinium, and their order, may be quite different, or they may vanish.", "The magnetic order is undecided, since the lowest states are too close to rank with confidence."], "on_the_method": {"known_error": "We have no test on magnets or on bands as narrow as its electrons' and holes', whose masses depend strongly on the functional, and whose real carriers often hop as small polarons."}}, "run_times": {"this_property": ["r²SCAN single point with band energies, 4 runs (12 atoms, 256 k-points, spin-polarised): from 9 s (bands at 40 k-points) to 95 s (bands at 320 k-points) on 16 vCPUs, summing to 2.7 min.", "BoltzTraP2, band interpolation and Boltzmann transport (12 atoms, 4 bands, 46 irreducible k-points): 4 s on 4 vCPUs (AMD EPYC).", "Together these used 44 vCPU-minutes."]}}